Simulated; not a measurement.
{"formula": "NiRu2", "space_group": "Cmcm", "property": "plasma frequency and Fermi velocity", "method": {"name": "r²SCAN", "program": "The DFT code and BoltzTraP2 26.3.1", "known_error": "In our tests on 28 metals, its plasma frequencies missed the measured ones by 13% in the median and were mostly too high, most of all in the magnets Fe and FeSn, at 1.7 and 2.6 times the measured."}, "notes": ["BoltzTraP2 interpolated the bands from 2964 irreducible k-points. The sums over the Fermi surface are at 300 K, without spin–orbit coupling. The plasma frequency is Drude's, unscreened. All electrons are taken to have one mean free path λ, which isn't calculated. Correlations that make electrons heavier are left out."], "structure": {"cell": {"a": 7.911, "b": 4.505, "c": 4.213}, "sites": [["Ni", "4c", 0, 0.1652, 0.25], ["Ru", "8g", 0.1617, 0.6755, 0.25]], "relaxed_in": "r²SCAN", "starting_structure": "a calculated one from the Alexandria database"}, "values": {"plasma_frequency_eV": 4.4, "rms_fermi_velocity_1e5_m_per_s": 2.84, "resistivity_times_mean_free_path_1e-16_ohm_m2": 8.0, "lowest_plasma_frequency_eV": 3.79, "highest_plasma_frequency_eV": 5.25, "resistivity_times_mean_free_path_along_best_axis_1e-16_ohm_m2": 5.6, "resistivity_times_mean_free_path_along_worst_axis_1e-16_ohm_m2": 11.1}, "ground_state": {"method": "r²SCAN", "program": "dft", "energy_above_hull_meV_per_atom": 68, "magnetic_order": "none"}, "notes_on_the_results": {"notes": ["The plasma frequency is 5.25 eV along c, 4.01 along b and 3.79 along a, with a root mean square of 4.40. On their own k-mesh, these sums have 1.15 states per eV and atom at the Fermi level.", "The resistivity times λ is 5.60 × 10⁻¹⁶ Ω m² along c, 9.44 along b and 11.1 along a, with a harmonic mean of 8.00."]}, "run_times": {"this_property": ["r²SCAN single point with band energies, 4 runs (6 atoms, 640 k-points): from 15 s (bands at 173 k-points) to 25 s (bands at 320 k-points) on 4 vCPUs (AMD EPYC), summing to 77 s.", "r²SCAN single point with band energies, 5 runs (6 atoms, 640 k-points): from 7 s (bands at 414 k-points) to 14 s (bands at 988 k-points) on 16 vCPUs (AMD EPYC), summing to 57 s.", "BoltzTraP2, band interpolation and Boltzmann transport, 4 runs (6 atoms, 8 bands): from 7 s (173 irreducible k-points) to 70 s (2,964 irreducible k-points) on 4 vCPUs (AMD EPYC), summing to 98 s.", "Together these used 27 vCPU-minutes."]}}